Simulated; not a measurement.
{"formula": "Ba2LaTi3O9", "space_group": "Cmmm", "property": "relaxed structure and formation energy", "method": {"name": "r²SCAN+U (U = 1.4 eV on Ti)", "program": "dft", "known_error": "On oxides and halides with a U in our tests, it missed measured formation enthalpies by 0.03 eV per atom and volumes by 1% on average. Its competing phases and elements may have used any of our builds. Put on one zero, their energies agreed within 0.13 meV per atom in nine of ten, but about one magnetic run in fifty ended in another state."}, "notes": ["A learned potential took the relaxation's first steps, and DFT finished it. No distortion of lower symmetry was looked for, except any that an order of spins or orbitals brings, so the crystal may be unstable against one.", "The hull is built from a list of measured and predicted phases of these elements, in the same method. Most of those were relaxed by a learned potential and then loosely by DFT, which in a few left the potential's cell as it was.", "The energies of the metals with a U, and of O₂, F₂ and Cl₂, each have a shift that is fitted to measured formation enthalpies.", "The states at the Fermi level are averaged over about 0.1 eV.", "A label such as Ti1 counts that element's sites, in the structure's order.", "The formation energy is relative to bcc Ba, double hcp La, Ti's fitted energy and O₂'s fitted energy.", "Our list of phases has no other structure of this formula, so none was compared.", "r²SCAN+U can choose the wrong magnetic order, or give one to a crystal that really has none."], "caution": "Some of these results are doubtful; see the notes after them.", "values": {"formation_energy_eV_per_atom": -3.476, "energy_above_hull_meV_per_atom": 0, "band_gap_eV": 0.0, "states_at_fermi_level_per_eV_per_atom": 0.15, "unenhanced_sommerfeld_coefficient_mJ_per_K2_per_mol_of_atoms": 0.36, "density_g_per_cm3": 6.16, "volume_Å3_per_atom": 12.6, "magnetic_order": "ferromagnetic", "kind_of_order_is_decided_in_this_method": true, "net_moment_μB_per_formula_unit": 1.0, "dimensions_of_bonding": 3, "is_polar": false, "nearest_neighbours_Å": {"Ti–O": 1.98, "La–O": 2.69, "Ba–O": 2.81}, "neighbours": {"Ba": "12 O at 2.81 to 2.92 Å [BaO₁₂ cuboctahedron]", "La": "12 O (2 at 2.69, 8 at 2.75 and 2 at 2.82 Å) [LaO₁₂ cuboctahedron]", "Ti1 and Ti2": "6 O at 1.98 to 2.01 Å [TiO₆ octahedron, angles 85 to 95°]", "O1 and O4": "2 Ti at 1.98 to 2.01 Å (175 to 180° apart), 2 La at 2.75 to 2.82 Å and 2 Ba at 2.83 to 2.88 Å", "O2": "2 Ti at 2.00 Å (180° apart) and 4 Ba at 2.81 Å", "O3": "2 Ti at 1.99 Å (173° apart), 1 La at 2.69 Å and 3 Ba (2 at 2.82 and 1 at 2.92 Å)"}, "shortest_distances_of_other_pairs_Å": {"Ba–Ti": 3.44, "La–Ti": 3.44, "Ba–Ba": 3.96, "La–La": 3.97, "Ti–Ti": 3.97, "Ba–La": 3.99}, "lowest_mixture_of_other_formulas": [{"formula": "Ba4LaTi5O15", "space_group": "C2/m", "share_of_atoms": 0.833, "formation_energy_eV_per_atom": -3.453, "structure_is_by_analogy": true}, {"formula": "LaTiO3", "space_group": "Pnma", "share_of_atoms": 0.167, "formation_energy_eV_per_atom": -3.576, "structure_is_from": "the Materials Project"}], "energy_above_that_mixture_meV_per_atom": -3}, "structure": {"cell": {"a": 5.636, "b": 16.887, "c": 3.971}, "sites": [["Ba", "4i", 0, 0.3325, 0], ["La", "2a", 0, 0, 0], ["Ti", "2c", 0.5, 0, 0.5], ["Ti", "4j", 0, 0.1663, 0.5], ["O", "2b", 0.5, 0, 0], ["O", "4f", 0.25, 0.25, 0.5], ["O", "4i", 0, 0.1593, 0], ["O", "8q", 0.2409, 0.0789, 0.5]], "relaxed_in": "r²SCAN+U (U = 1.4 eV on Ti)", "before_relaxation": {"source": "a guess, made by putting other elements into another crystal's structure, and relaxing or resizing it with learned potentials", "space_group": "Cmmm", "cell": {"a": 5.631, "b": 16.847, "c": 3.964}, "sites": [["Ba", "4i", 0, 0.3328, 0], ["La", "2a", 0, 0, 0], ["Ti", "2c", 0.5, 0, 0.5], ["Ti", "4j", 0, 0.1664, 0.5], ["O", "2b", 0.5, 0, 0], ["O", "4f", 0.25, 0.25, 0.5], ["O", "4i", 0, 0.1599, 0], ["O", "8q", 0.2409, 0.0792, 0.5]]}}, "notes_on_the_results": {"notes": ["Through its 12 O, Ba shares faces with 4 Ba, 2 La and 8 Ti, and corners with 7 Ba and 5 La. Through its 12 O, La shares faces with 4 Ba, 2 La and 8 Ti, and corners with 10 Ba and 2 La. Through its 6 O, Ti1 shares faces with 4 Ba and 4 La, and corners with 6 Ti (Ti–O–Ti 175 to 180°). Through its 6 O, Ti2 shares faces with 6 Ba and 2 La, and corners with 6 Ti (Ti–O–Ti 173 to 180°).", "The relaxed crystal is itself among the listed phases, one built by analogy with a form of Ba₂SrTi₃O₉.", "Occupations of the d shells' natural orbitals, out of 1 for each spin, with U = 1.4 eV on Ti: Ti1, majority 0.27 × 3, 0.26, 0.24 and minority 0.27, 0.26, 0.15, 0.14 × 2; Ti2, majority 0.30, 0.27 × 3, 0.26 and minority 0.26 × 2, 0.14 × 3.", "The electrons with a U may settle in several states, and this is the lowest that a search found in this cell.", "Its Fermi level lies about 0.6 eV above a gap of about 2.5 eV, with 1 electron between them for every 15 atoms.", "The crystal comes out as a metal with its U, which suits insulators: a U favours moments, and an order of charges or orbitals that would open a gap can be missed."]}, "run_times": {"relaxation_and_ground_state": ["The learned potential PET-MAD, first guess at the structure, which DFT may not use (15 atoms): 10 s on 4 vCPUs (AMD EPYC).", "r²SCAN+U single point, 8 runs (15 atoms): from 9 s (32 k-points, spin-polarised, light settings) to 56 s (96 k-points, spin-polarised, light settings) on 4 vCPUs (AMD EPYC), summing to 2.9 min.", "r²SCAN+U single point, 14 runs (spin-polarised): from 9 s (30 atoms, 48 k-points, light settings) to 55 s (30 atoms, 336 k-points) on 16 vCPUs, summing to 4.8 min.", "r²SCAN+U search for the lowest filling of the orbitals, 2 runs (15 atoms, 12 k-points, spin-polarised, light settings): 13 to 64 s each on 4 vCPUs (AMD EPYC).", "r²SCAN+U relaxation, 6 runs (spin-polarised): from 21 s (15 atoms, 240 k-points, 5 steps) to 1.8 min (30 atoms, 336 k-points, 5 steps) on 16 vCPUs (AMD EPYC), summing to 5.1 min.", "r²SCAN+U single point with band energies, 2 runs (15 atoms, 672 k-points, spin-polarised): 19 s (bands at 202 k-points) and 30 s (bands at 44 k-points) on 16 vCPUs (AMD EPYC).", "Together these used 3.1 vCPU-hours."]}}